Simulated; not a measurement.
{"formula": "CeHf7O16", "space_group": "P-1", "property": "surface energy and band edges", "of": {"face": "(0 0 1)", "terminations": ["2 O, with Hf2O at 0.60 Å beneath it as cut", "2 O, with CeHf at 0.62 Å beneath it as cut"]}, "method": {"name": "r²SCAN on a slab", "program": "dft"}, "notes": ["The cut breaks 14.0 Hf–O (2.04 to 2.28 Å) and 2.8 Ce–O (2.32 to 2.35 Å) bonds per nm², for the two new faces together.", "The slab's two sides differ, so its energy and stress are their means, and any pair of numbers is in the order of the terminations.", "The slab is bare and stoichiometric. A learned potential (PET-OMat) chose its cut and starting positions, from which r²SCAN relaxed it, with its middle held.", "The values leave out spin–orbit coupling.", "The remaining notes are on the crystal's structure and ground state.", "The gap in r²SCAN is typically 20 to 30% too narrow, by our tests."], "caution": "Some of these results are doubtful; see the notes after them.", "values": {"mean_surface_energy_J_per_m2": null, "ionisation_energy_eV": null, "electron_affinity_eV": null}, "structure": {"cell": {"a": 8.584, "b": 8.612, "c": 9.554, "alpha": 110.58, "beta": 107.66, "gamma": 105.43}, "sites": [["Ce", "2i", 0.1283, 0.1184, 0.2786], ["Hf", "2i", 0.1264, 0.6138, 0.7828], ["Hf", "2i", 0.1665, 0.9082, 0.5343], ["Hf", "2i", 0.1692, 0.4147, 0.0368], ["Hf", "2i", 0.3324, 0.5979, 0.4696], ["Hf", "2i", 0.3392, 0.0962, 0.9654], ["Hf", "2i", 0.3753, 0.3843, 0.7178], ["Hf", "2i", 0.3787, 0.8784, 0.215], ["O", "2i", 0.086, 0.6326, 0.3987], ["O", "2i", 0.0994, 0.1407, 0.9066], ["O", "2i", 0.1112, 0.6467, 0.0144], ["O", "2i", 0.1116, 0.1478, 0.5237], ["O", "2i", 0.1328, 0.3654, 0.2395], ["O", "2i", 0.1457, 0.8486, 0.7405], ["O", "2i", 0.2375, 0.4476, 0.8582], ["O", "2i", 0.2383, 0.9346, 0.356], ["O", "2i", 0.2625, 0.5519, 0.6414], ["O", "2i", 0.275, 0.0464, 0.137], ["O", "2i", 0.3675, 0.1541, 0.7632], ["O", "2i", 0.3691, 0.6546, 0.2631], ["O", "2i", 0.3919, 0.8456, 0.9838], ["O", "2i", 0.3981, 0.3623, 0.4954], ["O", "2i", 0.4131, 0.8728, 0.6079], ["O", "2i", 0.4131, 0.3733, 0.1085]], "relaxed_in": "r²SCAN", "starting_structure": "an ordered model of a disordered alloy, made by putting other elements into a structure from the Materials Project or the Crystallography Open Database and relaxing it with the learned potential PET-OMat", "slab": {"atoms": 144, "thickness_A": 24.1, "surface_cell": {"a": 8.58, "b": 8.61, "gamma": 105.4}}}, "ground_state": {"method": "r²SCAN", "program": "dft", "energy_above_hull_meV_per_atom": 33, "magnetic_order": "none"}, "notes_on_the_results": {"notes": ["More than 3.5 Å below the face, neighbouring atoms move 0.5 Å against each other as the slab relaxes, so it may no longer be a piece of this crystal. So its figures are unreliable, and none is given as a value."], "on_the_method": {"known_error": "None applies, since it gives no value."}}, "run_times": {"this_property": ["The learned potential PET-OMat, first guess at the structure, which DFT may not use (48 atoms): 19 s on 4 vCPUs (AMD EPYC).", "The learned potential PET-OMat, screening and relaxations of candidate slabs, 4 runs: from 2.2 min (at most 128 atoms, 1 face) to 9.7 min (at most 200 atoms, 7 faces) on 16 vCPUs (AMD EPYC), summing to 21 min.", "r²SCAN relaxation in a fixed cell, 2 runs (4 k-points, cell with vacuum): 76 min (192 atoms, 8 steps) and 3.7 h (288 atoms, 6 steps) on 32 vCPUs.", "r²SCAN relaxation in a fixed cell, 4 runs (4 k-points, cell with vacuum): from 13 min (96 atoms, 7 steps) to 51 min (144 atoms, 10 steps) on 16 vCPUs (AMD EPYC), summing to 1.9 h.", "r²SCAN single point (192 atoms, 4 k-points, cell with vacuum): 39 s on one H100 GPU.", "r²SCAN single point, 9 runs: from 23 s (48 atoms, 32 k-points) to 49 min (144 atoms, 9 k-points, cell with vacuum) on 16 vCPUs, summing to 1.8 h.", "r²SCAN single point (288 atoms, 4 k-points, cell with vacuum): 34 min on 32 vCPUs (AMD EPYC).", "r²SCAN single point with band energies (288 atoms, 4 k-points, bands at 14 k-points, cell with vacuum): 78 min on 32 vCPUs (AMD EPYC).", "r²SCAN single point with band energies, 4 runs: from 33 s (48 atoms, 18 k-points, bands at 1 k-point) to 61 min (144 atoms, 9 k-points, bands at 20 k-points, cell with vacuum) on 16 vCPUs (AMD EPYC), summing to 82 min.", "HSE06 single point with band energies (48 atoms, 3×3×3 k-mesh, bands at 6 k-points): 22 min on 32 vCPUs (AMD EPYC).", "HSE06 single point (96 atoms, 4 k-points, cell with vacuum): 8.5 h on 32 vCPUs (AMD EPYC).", "Together these used 586 vCPU-hours and 39 s of an H100.", "These runs were for 3 cuts of its faces together."]}}